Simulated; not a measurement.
{"formula": "ZnS2O6F2", "space_group": "P-3", "property": "band gap under pressure", "method": {"name": "r²SCAN+rVV10, from cells of slightly less and more volume with the shape and atoms relaxed, at 0 K", "program": "dft", "known_error": "In our tests of r²SCAN on nine mostly stiff crystals without moments, the gap's dE/d ln V was on average 1.0 eV from the measured one and its dE/dP 7 meV per GPa, though a soft crystal's error per GPa can be many times that."}, "notes": ["Its molecules, chains or layers are only weakly bound to one another, so the modulus, and any slope per GPa, is rough.", "The remaining notes are on the crystal's structure and ground state.", "The gap in r²SCAN+rVV10 is typically 20 to 30% too narrow, by our tests."], "values": {"gap_slope_with_pressure_meV_per_GPa": 48.4, "gap_slope_with_log_volume_eV": -1.15, "least_direct_gap_slope_with_log_volume_eV": -1.09, "hydrostatic_bulk_modulus_GPa": 23.9}, "structure": {"cell": {"a": 4.936, "c": 6.68}, "sites": [["Zn", "1a", 0, 0, 0], ["S", "2d", "1/3", "2/3", 0.2323], ["O", "6g", 0.0656, 0.3668, 0.1819], ["F", "2d", "1/3", "2/3", 0.4653]], "relaxed_in": "r²SCAN+rVV10", "starting_structure": "a calculated one from the Alexandria database"}, "ground_state": {"method": "r²SCAN+rVV10", "program": "dft", "energy_above_hull_meV_per_atom": 0, "band_gap_eV": 5.92, "magnetic_order": "none"}, "notes_on_the_results": {"notes": ["With 2% less and more volume (steps of 0.02 in ln V), and the shape and atoms relaxed, the pressure changes by +0.53 and −0.42 GPa, which is a bulk modulus of 23.9 GPa. Each 1% of volume changes a by 0.23% and c by 0.54%.", "The r²SCAN+rVV10 gap changes by +26 meV when squeezed and by −21 meV when stretched, so dE/d ln V is −1.15 eV and dE/dP is 48.4 meV per GPa.", "The least direct gap changes by +24 meV when squeezed and by −20 meV when stretched, so its dE/d ln V is −1.09 eV and its dE/dP is 45.7 meV per GPa."]}, "run_times": {"this_property": ["r²SCAN+rVV10 relaxation in a fixed cell, 5 runs (11 atoms, 288 k-points): from 8 s (1 step) to 16 s (6 steps) on 16 vCPUs (AMD EPYC), summing to 54 s.", "r²SCAN+rVV10 single point with band energies, 3 runs (11 atoms, 81 k-points): from 8 s (bands at 30 k-points) to 9 s (bands at 48 k-points) on 4 vCPUs (AMD EPYC), summing to 25 s.", "Together these used 16 vCPU-minutes."]}}